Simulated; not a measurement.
{"formula": "Ba4P2O", "space_group": "I4/mmm", "property": "surface energy and band edges", "of": {"face": "(1 1 2)", "termination": "half a plane of O, with P at 0.90 Å beneath it as cut"}, "method": {"name": "r²SCAN+rVV10 on a slab, with HSE06 for the band edges that are marked so", "program": "dft", "known_error": "In our tests on ten faces, ionisation energies were on average 0.4 eV off in HSE06 and 0.8 in r²SCAN, and up to 1.1 and 1.7 too low (MgO), and seven faces' affinities 0.3 and 0.4 eV off on average, and up to 0.9 and 1.2; the surface energy is untested."}, "notes": ["The band edges are the crystal's own, and leave out the face's states in the gap.", "The cut leaves half of one plane on each side, and a face that ends in a whole plane can have very different values.", "The cut breaks 12.1 Ba–P (3.42 to 3.67 Å) and 4.5 Ba–O (2.55 to 2.98 Å) bonds per nm², for the two new faces together.", "The slab is bare and stoichiometric. A learned potential (PET-OMat) chose its cut and starting positions, from which r²SCAN+rVV10 relaxed it, with its middle held. A reconstruction may have been missed."], "caution": "Some of these results are doubtful; see the notes after them.", "values": {"surface_energy_J_per_m2": null, "ionisation_energy_eV": 3.17, "electron_affinity_eV": 2.24, "ionisation_energy_hse06_eV": 3.29, "electron_affinity_hse06_eV": 2.01, "gap_at_face_eV": 0.81, "filled_surface_states_above_valence_top_eV": 0.12, "tensile_surface_stress_averaged_over_directions_N_per_m": 0.2, "outer_atoms_move_out_from_slab_middle_A": {"O": -0.47}}, "structure": {"cell": {"a": 5.099, "c": 16.866}, "sites": [["Ba", "4c", 0, 0.5, 0], ["Ba", "4e", 0, 0, 0.1768], ["P", "4e", 0, 0, 0.3647], ["O", "2a", 0, 0, 0]], "relaxed_in": "r²SCAN+rVV10", "starting_structure": "a calculated one from the Alexandria database", "slab": {"atoms": 84, "thickness_A": 19.9, "surface_cell": {"a": 9.17, "b": 14.42, "gamma": 90.0}}}, "ground_state": {"method": "r²SCAN+rVV10", "program": "dft", "energy_above_hull_meV_per_atom": 12, "magnetic_order": "none"}, "notes_on_the_results": {"notes": ["Relaxed in a learned potential, the crystal would itself distort in this face's cell. That may have lowered the surface energy by up to 0.09 J/m², so it isn't given as a value. The slab's free planes may have distorted too, so its other values are less sure.", "Another cut of this face, which the learned potential puts about as low or lower, wasn't calculated to the end or failed a check.", "The remaining notes are on the crystal's structure and ground state.", "The crystal lies 12 meV per atom above another structure of this formula, one from the Materials Project in space group Cmce.", "At its size, the gap in r²SCAN+rVV10 is typically 20 to 40% too narrow, by our tests, and can be under half the real one."]}, "run_times": {"this_property": ["The learned potential PET-OMat, first guess at the structure, which DFT may not use (7 atoms): 10 s on 4 vCPUs (AMD EPYC).", "The learned potential PET-OMat, screening and relaxations of candidate slabs, 4 runs (at most 128 atoms): from 33 s (1 face) to 6.5 min (14 faces) on 16 vCPUs, summing to 9.0 min.", "r²SCAN+rVV10 single point, 13 runs: from 9 s (42 atoms, 4 k-points, cell with vacuum) to 98 s (56 atoms, 8 k-points, cell with vacuum) on 16 vCPUs, summing to 8.1 min.", "r²SCAN+rVV10 single point, 8 runs: from 25 s (7 atoms, 144 k-points) to 80 s (21 atoms, 8 k-points, cell with vacuum) on 4 vCPUs (Intel Xeon), summing to 6.3 min.", "r²SCAN+rVV10 relaxation in a fixed cell, 10 runs (cell with vacuum): from 8 s (21 atoms, 25 k-points, 4 steps) to 3.9 min (70 atoms, 10 k-points, 8 steps) on 16 vCPUs, summing to 12 min.", "r²SCAN+rVV10 single point with band energies, 5 runs (cell with vacuum): from 13 s (21 atoms, 36 k-points, bands at 17 k-points) to 1.7 min (84 atoms, 8 k-points, bands at 12 k-points) on 16 vCPUs (AMD EPYC), summing to 5.5 min.", "r²SCAN+rVV10 single point with band energies, 2 runs (7 atoms, bands at 1 k-point): 7 s (64 k-points) and 8 s (147 k-points) on 4 vCPUs (Intel Xeon).", "HSE06 single point with band energies (7 atoms, 64 k-points, bands at 3 k-points): 13 s on 16 vCPUs (AMD EPYC).", "HSE06 single point, 5 runs (cell with vacuum): from 32 s (21 atoms, 8 k-points) to 4.6 min (42 atoms, 4 k-points) on 16 vCPUs, summing to 10 min.", "Together these used 12 vCPU-hours.", "These runs were for 5 cuts of its faces together."]}}